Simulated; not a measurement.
{"formula": "InAl7N8", "space_group": "Cm", "property": "Raman spectrum", "method": {"name": "harmonic modes at Γ, from force constants, Born charges and Raman tensors by perturbation theory in r²SCAN, with Placzek's formula for a powder's areas at 532 nm and 300 K, off resonance", "program": "The DFT code, with our own scripts for the modes, their symmetries and their areas", "known_error": "In our tests on 40 insulators, half of 110 measured Raman lines were met within 1.4%, and nine in ten within 7%; the line of largest area was the one that is measured strongest in 8 of 10 crystals (whose spectra we took from memory), and no efficiency was set against a measured one."}, "notes": ["Strongest means of largest area. Widths aren't calculated, and a narrow line may stand taller.", "Only a few kinds of bond are examined in naming a mode's motion, so it may also stretch others.", "The remaining notes are on the crystal's structure and ground state.", "The gap in r²SCAN is typically 20 to 30% too narrow, by our tests."], "structure": {"cell": {"a": 10.17, "b": 6.314, "c": 7.463, "beta": 132.77}, "sites": [["In", "2a", 0, 0, 0], ["Al", "2a", 0.0872, 0, 0.6678], ["Al", "2a", 0.5007, 0, 0.0077], ["Al", "2a", 0.5767, 0, 0.6676], ["Al", "4b", 0.2497, 0.2528, 0.5039], ["Al", "4b", 0.3372, 0.2498, 0.1753], ["N", "2a", 0.2086, 0, 0.0022], ["N", "2a", 0.277, 0, 0.6696], ["N", "2a", 0.6919, 0, 0.0059], ["N", "2a", 0.7505, 0, 0.6437], ["N", "4b", 0.0273, 0.2674, 0.1858], ["N", "4b", 0.4389, 0.2528, 0.5055]], "relaxed_in": "r²SCAN", "starting_structure": "an ordered model of a disordered alloy, made by putting other elements into a structure from the Materials Project or the Crystallography Open Database and relaxing it with the learned potential PET-OMat"}, "values": {"lines_allowed_by_symmetry": 45, "strongest_line_cm-1": 733, "strongest_line_percent_of_area": 20, "strongest_line_efficiency_1e-9_per_cm_per_sr": 55, "total_efficiency_1e-9_per_cm_per_sr": 280, "lines": [{"frequency_cm-1": 147, "symmetry": "A″", "area_percent_of_strongest": 9, "kinetic_energy_and_motion": "In 57%, Al 27%, N 16%"}, {"frequency_cm-1": 154, "symmetry": "A′", "area_percent_of_strongest": 12, "kinetic_energy_and_motion": "In 57%, Al 26%, N 16%"}, {"frequency_cm-1": 164, "symmetry": "A′", "area_percent_of_strongest": 5, "kinetic_energy_and_motion": "In 60%, Al 26%"}, {"frequency_cm-1": 232, "symmetry": "A″", "area_percent_of_strongest": 5, "kinetic_energy_and_motion": "Al 70%, N 30%"}, {"frequency_cm-1": 260, "symmetry": "A′", "area_percent_of_strongest": 3, "kinetic_energy_and_motion": "Al 71%, N 27%"}, {"frequency_cm-1": 269, "symmetry": "A″", "area_percent_of_strongest": "<1", "kinetic_energy_and_motion": "Al 72%, N 27%"}, {"frequency_cm-1": 280, "symmetry": "A′", "area_percent_of_strongest": 4, "kinetic_energy_and_motion": "Al 76%, N 24%"}, {"frequency_cm-1": 283, "symmetry": "A″", "area_percent_of_strongest": 3, "kinetic_energy_and_motion": "Al 77%, N 23%"}, {"frequency_cm-1": 295, "symmetry": "A′", "area_percent_of_strongest": 5, "kinetic_energy_and_motion": "Al 80%, N 19%"}, {"frequency_cm-1": 295, "symmetry": "A″", "area_percent_of_strongest": 2, "kinetic_energy_and_motion": "Al 75%, N 24%"}, {"frequency_cm-1": 301, "symmetry": "A′", "area_percent_of_strongest": "<1", "kinetic_energy_and_motion": "Al 78%, N 22%"}, {"frequency_cm-1": 302, "symmetry": "A″", "area_percent_of_strongest": "<1", "kinetic_energy_and_motion": "Al 78%, N 22%"}, {"frequency_cm-1": 336, "symmetry": "A″", "area_percent_of_strongest": "<1", "kinetic_energy_and_motion": "Al 79%, N 20%"}, {"frequency_cm-1": 382, "symmetry": "A′", "area_percent_of_strongest": 3, "kinetic_energy_and_motion": "Al 84%"}, {"frequency_cm-1": 465, "symmetry": "A′", "area_percent_of_strongest": 9, "kinetic_energy_and_motion": "Al 74%, N 19%"}, {"frequency_cm-1": 498, "symmetry": "A′", "area_percent_of_strongest": 16, "kinetic_energy_and_motion": "Al 78%, N 20%"}, {"frequency_cm-1": 509, "symmetry": "A″", "area_percent_of_strongest": 8, "kinetic_energy_and_motion": "Al 71%, N 20%"}, {"frequency_cm-1": 516, "symmetry": "A′", "area_percent_of_strongest": 12, "kinetic_energy_and_motion": "Al 88%"}, {"frequency_cm-1": 540, "symmetry": "A′", "area_percent_of_strongest": 2, "kinetic_energy_and_motion": "Al 85%"}, {"frequency_cm-1": 544, "symmetry": "A′", "area_percent_of_strongest": 32, "kinetic_energy_and_motion": "Al 82%, N 18%"}, {"frequency_cm-1": 551, "symmetry": "A″", "area_percent_of_strongest": 1, "kinetic_energy_and_motion": "Al 89%"}, {"frequency_cm-1": 592, "symmetry": "A′", "area_percent_of_strongest": 38, "kinetic_energy_and_motion": "N 68%, Al 31%; stretches Al–N"}, {"frequency_cm-1": 599, "symmetry": "A″", "area_percent_of_strongest": 3, "kinetic_energy_and_motion": "N 78%, Al 22%; stretches Al–N"}, {"frequency_cm-1": 609, "symmetry": "A′", "area_percent_of_strongest": 30, "kinetic_energy_and_motion": "N 75%, Al 24%; stretches Al–N"}, {"frequency_cm-1": 611, "symmetry": "A′", "area_percent_of_strongest": 21, "kinetic_energy_and_motion": "N 74%, Al 25%; stretches Al–N"}, {"frequency_cm-1": 617, "symmetry": "A″", "area_percent_of_strongest": 22, "kinetic_energy_and_motion": "N 72%, Al 28%; stretches Al–N"}, {"frequency_cm-1": 618, "symmetry": "A′", "area_percent_of_strongest": 18, "kinetic_energy_and_motion": "N 73%, Al 26%; stretches Al–N"}, {"frequency_cm-1": 624, "symmetry": "A″", "area_percent_of_strongest": 9, "kinetic_energy_and_motion": "N 78%, Al 22%; stretches Al–N"}, {"frequency_cm-1": 634, "symmetry": "A′", "area_percent_of_strongest": 20, "kinetic_energy_and_motion": "N 77%, Al 22%; stretches Al–N"}, {"frequency_cm-1": 637, "symmetry": "A″", "area_percent_of_strongest": 5, "kinetic_energy_and_motion": "N 81%, Al 18%; stretches Al–N"}, {"frequency_cm-1": 639, "symmetry": "A′", "area_percent_of_strongest": 6, "kinetic_energy_and_motion": "N 74%, Al 25%; stretches Al–N"}, {"frequency_cm-1": 651, "symmetry": "A″", "area_percent_of_strongest": 13, "kinetic_energy_and_motion": "N 69%, Al 31%; stretches Al–N"}, {"frequency_cm-1": 651, "symmetry": "A′", "area_percent_of_strongest": 13, "kinetic_energy_and_motion": "N 75%, Al 24%; stretches Al–N"}, {"frequency_cm-1": 655, "symmetry": "A′", "area_percent_of_strongest": 9, "kinetic_energy_and_motion": "N 67%, Al 33%; stretches Al–N"}, {"frequency_cm-1": 665, "symmetry": "A″", "area_percent_of_strongest": "<1", "kinetic_energy_and_motion": "N 70%, Al 30%; stretches Al–N"}, {"frequency_cm-1": 678, "symmetry": "A″", "area_percent_of_strongest": 7, "kinetic_energy_and_motion": "N 75%, Al 25%; stretches Al–N"}, {"frequency_cm-1": 684, "symmetry": "A′", "area_percent_of_strongest": 5, "kinetic_energy_and_motion": "N 84%, Al 16%; stretches Al–N"}, {"frequency_cm-1": 694, "symmetry": "A″", "area_percent_of_strongest": "<1", "kinetic_energy_and_motion": "N 77%, Al 23%; stretches Al–N"}, {"frequency_cm-1": 709, "symmetry": "A′", "area_percent_of_strongest": 3, "kinetic_energy_and_motion": "N 94%; stretches Al–N"}, {"frequency_cm-1": 713, "symmetry": "A′", "area_percent_of_strongest": 9, "kinetic_energy_and_motion": "N 89%; stretches Al–N"}, {"frequency_cm-1": 719, "symmetry": "A″", "area_percent_of_strongest": 5, "kinetic_energy_and_motion": "N 89%; stretches Al–N"}, {"frequency_cm-1": 724, "symmetry": "A′", "area_percent_of_strongest": 18, "kinetic_energy_and_motion": "N 98%; stretches Al–N"}, {"frequency_cm-1": 733, "symmetry": "A′", "area_percent_of_strongest": 100, "kinetic_energy_and_motion": "N 97%"}, {"frequency_cm-1": 742, "symmetry": "A″", "area_percent_of_strongest": 8, "kinetic_energy_and_motion": "N 92%; stretches Al–N"}, {"frequency_cm-1": 759, "symmetry": "A′", "area_percent_of_strongest": 12, "kinetic_energy_and_motion": "N 87%; stretches Al–N"}], "optical_modes_by_where_symmetry_allows_them": {"Raman and infrared": "26A′ + 19A″"}, "mean_electronic_permittivity": 4.5}, "ground_state": {"method": "r²SCAN", "program": "dft", "energy_above_hull_meV_per_atom": 46, "magnetic_order": "none"}, "notes_on_the_results": {"notes": ["In the vibration at 733 cm⁻¹, with the largest move of an atom taken as 0.1 Å, the first-order changes of length include −0.02 to +0.09 Å for Al–N (1.86 to 1.95 Å long, and changing most at 1.87) and −0.09 to −0.04 Å for In–N (2.08 to 2.11 Å long, and changing most at 2.08).", "Polar modes are given at their transverse frequencies, with only the Raman area that is scattered within about 15 cm⁻¹ of those. Their longitudinal and oblique waves scatter at other frequencies, up to 882 cm⁻¹, and are left out of the lines, the total and the shares.", "A separate calculation of its harmonic spectrum, by frozen waves, found no imaginary mode at its own wavevectors."]}, "run_times": {"this_property": ["r²SCAN DFPT Γ-point phonons, permittivity and Born charges with their ground state (16 atoms, 63 k-points, further k-points of its own for the field's response): 34 s on 16 vCPUs (Intel Xeon).", "r²SCAN DFPT Raman tensors and χ⁽²⁾ with their ground state (16 atoms, 3×3×3 k-mesh, 4×4×4 k-mesh for the density and further k-points of its own for the field's response): 1.8 min on 16 vCPUs (AMD EPYC).", "Together these used 38 vCPU-minutes."]}}